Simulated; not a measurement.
{"material": "amorphous Zr₈₅Ti₉Al₆ oxide", "family": "amorphous high-κ oxides", "design": {"base": "Zr", "second": "Ti", "second_percent": 9, "third": "Al", "third_percent": 6, "fourth": null, "fourth_percent": 0, "nitrogen": 0}, "nominal_atomic_percent": {"Al": 2.02, "O": 66.33, "Ti": 3.03, "Zr": 28.62}, "method": "One cell of this glass, which learned potentials quenched from the melt and DFT then relaxed. One cell's values scatter about the glass's. Springs kept the hot anions from pairing. So fast a quench leaves more disorder than a real glass has, and the composition may really crystallise or unmix. VASP then calculated the cells in r²SCAN+rVV10 at one k-point, without spin. A cell counts as relaxed if no force is over 0.15 eV/Å. A learned potential proposes how the ions follow a strain or a field, and directions in which it slides are pinned. That can leave one cell's modulus a fifth too high. The moduli are Voigt's averages, an upper bound. Neighbours are counted within 1.32 times the cation's usual distance to its three nearest anions, and their means are over the cations. The mean bond length averages each kind of bond's median. The formation energy is from the elements' crystals and molecules, whose runs had their own cutoff and k-meshes, with no correction. The electrons' responses are plain r²SCAN's. The spectrum is of independent electrons on a finer mesh, with the empty bands raised by HSE06's shift. Tauc's line is fitted where α is 30,000 to 200,000 per cm, and no gap is given where it ends well below the cells' lowest transitions. The index is at 633 nm, from ε∞ in a finite field, with that spectrum's dispersion.", "check_against_measurements": {"summary": "Against measurements on dense films and bulk glasses of oxides and oxynitrides, this method's mean error, and its root-mean-square error in a change, were: density 1% low and 5% (45 cases); Young's modulus 18% low and 21% (29 cases); index 1% high and 3% (34 cases); dielectric constant κ 3% low and 37% (76 cases); Tauc gap 13% low and 23% (31 cases, and 1 with no value). Over amorphous materials of all sorts, they were 1% high and 2% for 50 bond lengths, and 1% high and 13% for 53 coordination numbers. No formation energy or thermal conductivity was compared.", "properties": {"density": {"bar": "met", "least_change_taken_as_resolved": "12%"}, "Young's modulus": {"bar": "missed, with an error in a change of 21% (23% among films), against a bar of 11% and 64% for predicting no change", "least_change_taken_as_resolved": "26%"}, "refractive index": {"bar": "missed, with an error in a change of 4.1% among films, against a bar of 3.5% and 19% for predicting no change", "least_change_taken_as_resolved": "7%"}, "dielectric constant κ": {"bar": "missed, with an error in a change of 37% (45% among films), against a bar of 15% and 90% for predicting no change", "least_change_taken_as_resolved": "57%"}, "Tauc gap": {"bar": "missed, with an error in a change of 23%, against a bar of 9% and 39% for predicting no change", "least_change_taken_as_resolved": "26%"}, "mean bond length": {"bar": "missed, with an error in a change of 2.7% among films, against a bar of 2% and 22% for predicting no change", "least_change_taken_as_resolved": "4%"}, "mean coordination number": {"bar": "missed, with an error in a change of 13% (15% among films), against a bar of 10% and 69% for predicting no change", "least_change_taken_as_resolved": "17%"}}}, "known_limit": "In the comparison with measurements, five of nine films with much La or Zr had a calculated κ of 1.6 to 1.8 times the measured one, though two of LaLuO₃ had a third too little. So a rise in κ that comes from adding either may not be real.", "atoms_in_the_cell": {"Al": 2, "O": 67, "Ti": 3, "Zr": 29}, "density_g_per_cm3": 5.276, "youngs_modulus_gpa": 141.843, "mean_coordination": 6.353, "mean_bond_length_angstrom": 2.104, "formation_energy_ev_per_atom": -3.598, "static_dielectric_constant": 21.821, "refractive_index": 2.191, "tauc_gap_ev": 4.721, "bulk_modulus_gpa": 106.373, "shear_modulus_gpa": 55.505, "electronic_dielectric_constant": 4.628, "hse06_gap_between_levels_at_gamma_ev": 4.158, "failures": [], "structure_from_the_learned_potential": {"cubic_cell_side_angstrom": 10.731, "positions_angstrom": {"Al": [[2.152, 3.872, 9.262], [10.728, 10.727, 8.643]], "O": [[8.634, 6.114, 4.758], [9.539, 0.91, 4.463], [4.829, 0.458, 0.122], [2.628, 5.435, 7.871], [7.414, 3.362, 5.345], [1.502, 1.988, 4.926], [6.764, 5.484, 0.879], [0.897, 7.179, 8.91], [10.333, 5.099, 7.605], [5.524, 3.047, 0.451], [10.246, 4.13, 5.151], [9.681, 9.281, 8.692], [1.487, 2.173, 2.419], [2.483, 7.736, 3.647], [6.819, 0.908, 5.202], [6.846, 8.148, 1.617], [1.43, 10.195, 3.72], [9.782, 1.544, 1.776], [0.855, 6.352, 1.755], [8.092, 9.278, 3.378], [7.847, 3.207, 2.379], [3.866, 5.715, 5.414], [4.444, 10.161, 3.103], [1.219, 3.128, 7.935], [5.519, 2.746, 7.474], [9.387, 2.506, 7.095], [1.351, 10.663, 9.791], [10.239, 4.916, 10.619], [3.154, 3.535, 6.147], [0.564, 6.698, 5.748], [2.136, 8.048, 0.214], [7.899, 10.219, 0.418], [10.637, 8.086, 3.353], [7.844, 3.967, 8.157], [4.352, 6.003, 0.292], [6.665, 0.991, 2.264], [7.032, 1.304, 9.255], [9.516, 7.469, 0.048], [0.901, 0.203, 7.153], [7.154, 8.026, 9.32], [1.437, 2.818, 10.608], [3.869, 3.605, 9.108], [8.287, 0.129, 7.222], [9.907, 1.262, 9.676], [3.649, 0.69, 8.447], [5.02, 6.458, 8.599], [10.296, 4.216, 2.524], [4.979, 8.124, 6.166], [7.367, 8.375, 5.623], [5.318, 7.276, 3.671], [3.333, 8.708, 8.638], [1.949, 5.266, 10.365], [6.319, 5.558, 6.516], [3.471, 0.386, 5.664], [2.436, 10.576, 1.408], [1.648, 4.815, 4.084], [10.677, 9.743, 1.289], [4.365, 2.249, 3.864], [4.707, 8.704, 0.318], [3.29, 4.273, 1.995], [8.409, 3.301, 10.569], [8.425, 6.713, 7.468], [5.983, 9.687, 7.889], [2.654, 8.544, 6.071], [9.997, 8.977, 6.058], [5.514, 4.381, 3.18], [8.786, 6.584, 2.392]], "Ti": [[5.096, 4.543, 1.305], [0.333, 6.621, 10.617], [3.916, 7.432, 4.809]], "Zr": [[6.017, 7.178, 0.009], [3.086, 6.795, 9.414], [10.482, 6.003, 3.735], [2.228, 1.588, 6.78], [6.483, 2.454, 3.756], [4.116, 9.736, 7.044], [3.234, 10.01, 10.201], [1.577, 8.65, 2.067], [0.705, 0.973, 0.741], [5.085, 1.986, 9.44], [0.997, 8.822, 5.077], [10.177, 7.514, 7.541], [7.714, 10.028, 9.003], [1.38, 4.234, 1.423], [4.629, 4.653, 7.302], [5.741, 9.985, 1.663], [6.507, 7.448, 7.352], [9.674, 3.353, 8.873], [8.358, 10.218, 5.253], [7.409, 2.004, 6.995], [2.967, 0.748, 3.53], [8.032, 1.61, 0.82], [8.514, 4.804, 6.382], [9.018, 8.681, 1.606], [8.62, 4.741, 1.275], [10.569, 2.423, 3.839], [7.293, 7.395, 3.845], [3.587, 4.146, 4.069], [1.251, 4.752, 6.318]]}}, "structure_relaxed_by_dft": {"cubic_cell_side_angstrom": 10.721, "positions_angstrom": {"Al": [[2.151, 3.885, 9.25], [0.006, 10.706, 8.599]], "O": [[8.63, 6.095, 4.759], [9.503, 0.902, 4.449], [4.826, 0.448, 0.133], [2.624, 5.414, 7.891], [7.403, 3.353, 5.34], [1.484, 2.007, 4.92], [6.764, 5.469, 0.877], [0.915, 7.179, 8.906], [10.348, 5.109, 7.6], [5.58, 3.016, 0.471], [10.266, 4.136, 5.144], [9.685, 9.257, 8.683], [1.465, 2.172, 2.404], [2.459, 7.739, 3.656], [6.796, 0.898, 5.217], [6.833, 8.113, 1.613], [1.423, 10.204, 3.714], [9.744, 1.544, 1.741], [0.857, 6.364, 1.763], [8.06, 9.256, 3.371], [7.832, 3.214, 2.391], [3.809, 5.724, 5.434], [4.417, 10.126, 3.086], [1.225, 3.124, 7.924], [5.518, 2.746, 7.482], [9.372, 2.562, 7.056], [1.343, 10.647, 9.766], [10.247, 4.917, 10.616], [3.17, 3.524, 6.137], [0.586, 6.709, 5.745], [2.145, 8.049, 0.217], [7.883, 10.21, 0.429], [10.612, 8.105, 3.36], [7.838, 3.962, 8.17], [4.357, 5.979, 0.311], [6.646, 0.972, 2.284], [7.033, 1.302, 9.263], [9.511, 7.454, 0.056], [0.918, 0.16, 7.108], [7.167, 8.018, 9.302], [1.407, 2.836, 10.585], [3.869, 3.599, 9.131], [8.309, 0.142, 7.219], [9.91, 1.267, 9.607], [3.64, 0.691, 8.441], [5.033, 6.451, 8.618], [10.278, 4.214, 2.525], [4.968, 8.111, 6.17], [7.338, 8.352, 5.603], [5.285, 7.248, 3.676], [3.343, 8.699, 8.628], [1.958, 5.27, 10.372], [6.299, 5.538, 6.51], [3.476, 0.398, 5.646], [2.425, 10.581, 1.396], [1.656, 4.828, 4.041], [10.663, 9.743, 1.286], [4.357, 2.255, 3.859], [4.714, 8.681, 0.296], [3.303, 4.24, 1.978], [8.416, 3.307, 10.562], [8.419, 6.697, 7.446], [6.001, 9.689, 7.869], [2.65, 8.559, 6.067], [9.953, 8.949, 6.045], [5.512, 4.397, 3.18], [8.782, 6.578, 2.396]], "Ti": [[5.108, 4.523, 1.304], [0.346, 6.629, 10.61], [3.891, 7.44, 4.816]], "Zr": [[6.016, 7.151, 10.706], [3.088, 6.8, 9.421], [10.472, 6.011, 3.74], [2.228, 1.59, 6.754], [6.472, 2.439, 3.763], [4.121, 9.734, 7.038], [3.226, 10.001, 10.194], [1.57, 8.656, 2.078], [0.686, 0.98, 0.72], [5.078, 1.974, 9.44], [0.978, 8.851, 5.089], [10.174, 7.49, 7.535], [7.727, 10.016, 8.999], [1.383, 4.24, 1.432], [4.626, 4.64, 7.311], [5.744, 9.949, 1.665], [6.506, 7.43, 7.347], [9.687, 3.357, 8.883], [8.325, 10.194, 5.254], [7.409, 2.007, 7.004], [2.965, 0.752, 3.509], [7.969, 1.625, 0.817], [8.521, 4.773, 6.382], [9.007, 8.679, 1.615], [8.625, 4.741, 1.274], [10.534, 2.42, 3.825], [7.267, 7.36, 3.833], [3.593, 4.163, 4.058], [1.273, 4.759, 6.299]]}}, "run_times": ["melt and quench on the learned potential PET-MAD-S 1.6 (with VASP's single points, to correct its pressure), 6 runs (98 to 101 atoms): 3,605 to 4,535 s each on 4 vCPUs (Intel Xeon).", "r²SCAN+rVV10 relaxation in VASP, 6 runs (98 to 101 atoms): 389 to 1,956 s each on 16 vCPUs (AMD EPYC, Intel Xeon).", "r²SCAN response to a field in VASP, 4 runs (98 to 101 atoms): 1,248 to 2,524 s each on 16 vCPUs (AMD EPYC, Intel Xeon).", "r²SCAN+rVV10 force constants in VASP, 4 runs (98 to 101 atoms): 696 to 947 s each on 16 vCPUs (AMD EPYC).", "r²SCAN+rVV10 elastic constants in VASP, 6 runs (98 to 101 atoms): 764 to 2,052 s each on 16 vCPUs (AMD EPYC, Intel Xeon).", "HSE06 levels in VASP, 4 runs (98 to 101 atoms): 213 to 297 s each on 16 vCPUs (AMD EPYC, Intel Xeon).", "r²SCAN optical spectrum in VASP, 4 runs (98 to 101 atoms): 850 to 1,341 s each on 16 vCPUs (AMD EPYC, Intel Xeon)."]}